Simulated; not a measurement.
{"formula": "Ni2BiS", "space_group": "I-42d", "property": "Bader charges", "method": {"name": "r²SCAN, with Bader's analysis of the density", "program": "our DFT code", "known_error": "In our tests on over 100 crystals, our DFT code's and VASP's mean charges of an element differed by 0.01 e in the median, and by about 0.3 e at most, in perchlorates, where our DFT code's match a calculation with all the electrons."}, "notes": ["A Bader charge is not an oxidation state: in a salt it's usually smaller, and in an alloy it also counts how the atoms share the space.", "Our own script averages the atoms' charges, and gives any maximum of the density on a bond between two like atoms of a non-metal or metalloid to those atoms.", "Electrons between the atoms, as in an electride, count as an atom's unless the density has a maximum there.", "The values leave out spin–orbit coupling."], "values": {"mean_charges_e": {"Ni": 0.12, "Bi": 0.47, "S": -0.71}, "mean_basin_volumes_Å3": {"Ni": 13.6, "Bi": 26.9, "S": 17.9}}, "structure": {"cell": {"a": 4.654, "c": 13.309}, "sites": [["Ni", "8d", 0.3855, 0.25, 0.125], ["Bi", "4a", 0, 0, 0], ["S", "4b", 0, 0, 0.5]], "relaxed_in": "r²SCAN", "starting_structure": "a calculated one from the Alexandria database"}, "ground_state": {"method": "r²SCAN", "program": "our DFT code", "energy_above_hull_meV_per_atom": 84, "magnetic_order": "none"}, "notes_on_the_results": {"notes": ["The remaining notes are on the crystal's structure and ground state.", "Another structure of this formula, one from Alexandria in space group Pmma, lies 40 meV per atom below the crystal."]}, "run_times": {"this_property": ["Our DFT code, r²SCAN single point with Bader charges (8 atoms, 800 k-points): 51 s on 4 vCPUs (Intel Xeon)."]}}